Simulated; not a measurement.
{"material": "amorphous SiO₂/largely crystalline HfO₂ with an oxide layer of 75% Ca and 25% La", "family": "dipole layers between amorphous silica and largely crystalline hafnia", "design": {"dopant": "La", "codopant": "Ca", "share": 75}, "added_cations_1e14_per_cm2": {"Ca": 5.44, "La": 1.81}, "method": "Learned potentials made this structure. NEP89 quenched the two films, and PET-MAD relaxed them, and then, with every mass set to 25 u, melted the middle of the stack at 5000 K, held it at 3200 K for 4.5 ps, cooled it to 1400 K in 9 ps and then to 100 K, and relaxed it. r²SCAN at 500 eV (PAW, Γ point, dipole correction) then relaxed it for up to 12 steps, towards 0.12 eV/Å. Atoms tagged 0 stayed where the potentials put them, and those tagged 2 moved as one body. The undoped stacks' and crystalline oxides' values were calculated beforehand in the DFT code, with the same PAW files. A threshold shift is the vacuum step of a blank, which is the same stack with a layer of HfO₂, less this stack's.", "check_against_measurements": "This method missed its check: for six elements, differences between mean shifts were 0.32 V off, where 0.25 was allowed and predicting no change gives 0.44. That supports a large change's direction, and not its size. The other quantities are unchecked. No measured shift was compared for Ca.", "limits": "There is no silicon channel, gate metal or fixed charge, and the layer was put at the interface by hand. The potentials have no explicit long-range electrostatics. PET-MAD's energies favour large dipoles more than r²SCAN's do, so it probably exaggerates differences between layers. The slab's free faces can set its gap. The melt's height is fixed by an assumed volume for each oxide, which the added thickness mostly repeats.", "note": "This is one small glass. Its step scatters from glass to glass by 0.6 to 1.2 V, depending on the layer, so only the mean of many is a prediction. A state's shares are as the DFT code divides it among the atoms, and another division would give other shares.", "zero_of_the_shifts": "The blank only adds HfO₂ to HfO₂, which should shift nothing, yet its vacuum step lies 0.26 ± 0.05 V from that of the stack with no layer, for an unknown cause. So the zero of these shifts is unsure by about that much, and those from the blank were mostly more negative than the measured ones.", "threshold_shift_of_all_cells_V": {"mean": -0.811, "standard_error": 0.077, "cells": 128, "mean_from_the_stack_with_no_layer": -0.547}, "r2SCAN": {"vacuum_step_hafnia_less_silica_eV": -0.733, "slab_gap_eV": 4.395, "highest_filled_state_shares": {"O": 0.92, "Si": 0.01, "Hf": 0.02, "Ca": 0.02, "La": 0.04}, "lowest_empty_state_shares": {"O": 0.39, "Si": 0.0, "Hf": 0.6, "Ca": 0.0, "La": 0.0}, "threshold_shift_V": -0.838, "largest_force_left_eV_per_angstrom": 0.051, "dopants": {"Ca": {"effective_coordination_number": 4.11, "oxygen_bond_angstrom": 2.3, "share_of_its_oxygens_on_Si": 0.6, "share_of_its_oxygens_on_Hf": 0.5}, "La": {"effective_coordination_number": 6.07, "oxygen_bond_angstrom": 2.421, "share_of_its_oxygens_on_Si": 0.27, "share_of_its_oxygens_on_Hf": 0.64}}, "Si_O_Si_bridges": 41, "oxygens_on_one_Si": 14, "O_O_bonds": 0}, "structure_from_the_learned_potentials": {"cell_angstrom": [10.5, 10.5, 29.0], "elements": "O Si Si O O Si Si O O Si O O O O O O Si Si O O O O O Si O O O O O Si O O Si Si Si O O O O O Si O Si O O Si O Si O O O O O O Si Si Si O Si O Si O O O O O Si Si Si O O O O O O O Hf O O Hf Hf O Hf O Hf O O Hf O O O Hf O O Hf O Hf O O Hf O O O O Hf O O O Hf Hf O O O Hf O Hf O Hf O O O Hf O Hf O Hf O O O Hf O O Hf O O Hf O Hf O O O Hf O O O O O Ca O Ca Ca O O Ca La Ca La O O Ca O", "tags": "01110110100100100000110011110000010110001101001101000110001101001101100012212112121121211212222111121122221221122221211121122112121112212211212211111111111111111", "positions_angstrom": [[3.617, 1.126, 7.447], [10.329, 0.616, 11.655], [7.855, 9.55, 10.926], [7.56, 0.337, 9.954], [2.63, 7.328, 5.62], [6.729, 6.074, 11.916], [3.029, 2.146, 11.651], [6.095, 4.151, 5.857], [8.686, 2.832, 16.056], [1.507, 3.139, 6.243], [9.418, 0.23, 6.074], [1.943, 7.929, 10.217], [2.141, 4.634, 6.004], [0.182, 6.115, 6.066], [6.231, 3.026, 10.231], [10.441, 2.784, 5.911], [6.279, 2.517, 6.048], [1.749, 6.162, 6.396], [7.219, 9.412, 6.926], [8.988, 1.961, 7.997], [4.373, 3.008, 12.049], [9.159, 0.248, 15.514], [2.459, 2.173, 5.346], [8.832, 9.543, 7.027], [6.787, 7.141, 13.135], [4.246, 9.033, 10.504], [8.175, 8.137, 10.217], [1.675, 8.267, 12.732], [9.32, 8.074, 6.631], [2.61, 7.685, 8.716], [4.846, 8.746, 6.387], [6.202, 2.205, 7.647], [6.778, 5.261, 6.848], [9.85, 1.598, 16.036], [9.443, 6.507, 7.002], [9.841, 1.517, 10.331], [7.043, 2.226, 12.582], [1.699, 2.822, 7.838], [9.465, 6.393, 8.634], [7.808, 2.2, 5.596], [1.359, 7.107, 11.586], [5.589, 6.658, 10.956], [3.26, 8.761, 6.164], [10.329, 6.847, 11.141], [5.09, 1.649, 5.331], [9.194, 1.832, 6.372], [3.037, 1.724, 10.031], [6.085, 8.644, 13.336], [9.324, 9.931, 8.526], [8.085, 5.725, 11.005], [3.969, 6.852, 9.03], [2.619, 8.9, 7.642], [6.53, 4.688, 8.348], [1.23, 10.492, 11.269], [5.967, 3.132, 11.846], [3.077, 2.262, 8.474], [6.088, 8.315, 7.293], [6.265, 6.781, 6.803], [9.052, 6.786, 10.174], [1.738, 2.941, 12.081], [3.602, 1.123, 5.816], [6.323, 4.625, 12.465], [8.343, 5.433, 6.503], [1.749, 6.509, 8.004], [6.67, 9.491, 12.018], [6.66, 9.368, 14.64], [5.746, 3.326, 8.725], [8.91, 0.87, 9.178], [4.964, 7.716, 9.957], [5.972, 8.356, 8.926], [3.092, 10.142, 5.314], [4.138, 3.494, 8.574], [4.502, 9.948, 18.803], [0.274, 7.857, 21.663], [0.322, 9.608, 23.618], [9.527, 9.752, 19.327], [1.688, 9.606, 22.143], [3.641, 2.432, 16.327], [3.285, 0.837, 12.666], [6.937, 2.6, 22.162], [0.004, 8.037, 19.585], [5.526, 0.854, 21.673], [8.191, 2.646, 18.26], [1.526, 2.618, 20.023], [9.529, 4.351, 23.253], [4.334, 2.303, 19.447], [8.381, 9.604, 23.683], [0.206, 4.236, 19.546], [6.273, 6.053, 19.857], [8.049, 4.35, 21.875], [6.812, 2.656, 20.011], [6.937, 6.101, 22.161], [3.124, 9.604, 23.677], [8.383, 6.104, 23.683], [1.688, 2.606, 22.14], [6.678, 9.584, 20.108], [5.446, 8.049, 19.454], [0.651, 5.65, 15.764], [9.456, 2.544, 19.832], [6.94, 9.602, 22.157], [1.547, 9.615, 20.03], [1.894, 0.771, 18.038], [5.567, 2.6, 23.634], [5.522, 4.349, 21.675], [1.687, 6.106, 22.143], [2.803, 7.857, 21.859], [9.853, 1.447, 17.687], [8.052, 7.852, 21.87], [9.527, 7.853, 23.253], [5.381, 4.134, 19.547], [4.454, 8.665, 13.207], [5.523, 7.845, 21.674], [8.382, 2.6, 23.687], [9.529, 0.853, 23.252], [5.568, 6.098, 23.634], [2.919, 9.569, 11.821], [0.272, 4.355, 21.662], [2.662, 9.329, 18.078], [6.646, 7.817, 17.895], [3.968, 4.519, 18.215], [0.324, 2.606, 23.619], [2.807, 2.613, 18.126], [1.041, 8.073, 17.902], [4.27, 4.354, 23.255], [5.567, 9.602, 23.624], [9.411, 4.79, 15.711], [9.042, 6.757, 19.311], [2.806, 0.854, 21.857], [6.958, 1.041, 17.906], [4.27, 7.853, 23.255], [1.195, 6.032, 19.944], [2.876, 9.24, 16.113], [0.252, 0.818, 19.477], [2.802, 4.358, 21.859], [0.323, 6.104, 23.62], [5.771, 0.805, 19.508], [0.276, 0.86, 21.661], [4.272, 0.853, 23.254], [3.447, 5.56, 15.351], [1.338, 3.958, 17.911], [8.054, 0.852, 21.867], [7.668, 6.065, 18.128], [3.125, 2.605, 23.67], [3.125, 6.107, 23.674], [2.043, 5.834, 12.221], [0.742, 2.124, 15.441], [6.636, 4.187, 17.92], [7.999, 0.525, 13.645], [9.75, 4.466, 13.809], [3.02, 7.591, 14.524], [2.575, 0.811, 15.213], [3.684, 7.575, 18.688], [8.004, 6.072, 16.155], [7.614, 9.599, 16.742], [2.252, 6.054, 17.439], [5.01, 4.191, 16.105], [1.67, 4.304, 13.958], [9.967, 1.514, 12.907], [9.198, 9.892, 11.785], [9.094, 3.388, 12.056], [9.23, 4.503, 18.06]]}, "structure_after_r2SCAN": {"cell_angstrom": [10.5, 10.5, 29.0], "elements": "O Si Si O O Si Si O O Si O O O O O O Si Si O O O O O Si O O O O O Si O O Si Si Si O O O O O Si O Si O O Si O Si O O O O O O Si Si Si O Si O Si O O O O O Si Si Si O O O O O O O Hf O O Hf Hf O Hf O Hf O O Hf O O O Hf O O Hf O Hf O O Hf O O O O Hf O O O Hf Hf O O O Hf O Hf O Hf O O O Hf O Hf O Hf O O O Hf O O Hf O O Hf O Hf O O O Hf O O O O O Ca O Ca Ca O O Ca La Ca La O O Ca O", "tags": "01110110100100100000110011110000010110001101001101000110001101001101100012212112121121211212222111121122221221122221211121122112121112212211212211111111111111111", "positions_angstrom": [[3.617, 1.126, 7.447], [10.307, 0.634, 11.674], [7.852, 9.557, 10.923], [7.554, 0.341, 9.945], [2.63, 7.328, 5.62], [6.711, 6.08, 11.901], [3.011, 2.095, 11.581], [6.095, 4.151, 5.857], [8.806, 2.613, 15.783], [1.507, 3.139, 6.243], [9.418, 0.23, 6.074], [1.924, 7.937, 10.202], [2.141, 4.634, 6.004], [0.182, 6.115, 6.066], [6.232, 3.019, 10.228], [10.441, 2.784, 5.911], [6.279, 2.517, 6.048], [1.749, 6.162, 6.396], [7.219, 9.412, 6.926], [8.988, 1.961, 7.997], [4.3, 3.042, 11.988], [9.361, 0.029, 15.323], [2.459, 2.173, 5.346], [8.832, 9.543, 7.027], [6.786, 7.134, 13.123], [4.215, 9.057, 10.451], [8.189, 8.146, 10.212], [1.658, 8.251, 12.704], [9.32, 8.074, 6.631], [2.61, 7.685, 8.716], [4.846, 8.746, 6.387], [6.202, 2.205, 7.647], [6.778, 5.261, 6.848], [10.009, 1.414, 15.805], [9.443, 6.507, 7.002], [9.849, 1.505, 10.316], [6.94, 2.223, 12.602], [1.699, 2.822, 7.838], [9.465, 6.393, 8.634], [7.808, 2.2, 5.596], [1.36, 7.09, 11.566], [5.573, 6.683, 10.955], [3.26, 8.761, 6.164], [10.332, 6.812, 11.131], [5.09, 1.649, 5.331], [9.194, 1.832, 6.372], [3.062, 1.644, 9.985], [6.085, 8.638, 13.317], [9.324, 9.931, 8.526], [8.06, 5.731, 10.986], [3.969, 6.852, 9.03], [2.619, 8.9, 7.642], [6.53, 4.688, 8.348], [1.216, 10.502, 11.327], [5.904, 3.139, 11.831], [3.077, 2.262, 8.474], [6.088, 8.315, 7.293], [6.265, 6.781, 6.803], [9.048, 6.788, 10.174], [1.677, 2.852, 11.925], [3.602, 1.123, 5.816], [6.268, 4.635, 12.43], [8.343, 5.433, 6.503], [1.749, 6.509, 8.004], [6.648, 9.477, 11.987], [6.676, 9.355, 14.609], [5.746, 3.326, 8.725], [8.907, 0.865, 9.177], [4.953, 7.733, 9.95], [5.972, 8.356, 8.926], [3.092, 10.142, 5.314], [4.138, 3.494, 8.574], [4.624, 9.731, 18.584], [0.383, 7.629, 21.425], [0.432, 9.38, 23.38], [9.655, 9.543, 18.98], [1.798, 9.379, 21.905], [3.785, 2.247, 16.123], [3.331, 0.82, 12.609], [7.046, 2.372, 21.923], [0.125, 7.824, 19.34], [5.635, 0.627, 21.435], [8.3, 2.437, 18.036], [1.647, 2.395, 19.784], [9.638, 4.123, 23.015], [4.463, 2.081, 19.217], [8.49, 9.376, 23.445], [0.318, 3.996, 19.309], [6.4, 5.828, 19.626], [8.158, 4.122, 21.637], [6.939, 2.436, 19.772], [7.046, 5.873, 21.923], [3.233, 9.377, 23.439], [8.492, 5.876, 23.445], [1.797, 2.378, 21.902], [6.809, 9.364, 19.865], [5.556, 7.84, 19.23], [0.737, 5.488, 15.598], [9.564, 2.314, 19.613], [7.05, 9.374, 21.919], [1.647, 9.409, 19.792], [2.029, 0.568, 17.797], [5.676, 2.372, 23.396], [5.631, 4.122, 21.437], [1.796, 5.879, 21.905], [2.912, 7.629, 21.621], [10.002, 1.304, 17.456], [8.161, 7.624, 21.632], [9.636, 7.625, 23.015], [5.505, 3.904, 19.316], [4.453, 8.643, 13.154], [5.632, 7.618, 21.436], [8.491, 2.372, 23.448], [9.638, 0.626, 23.014], [5.677, 5.87, 23.396], [2.911, 9.543, 11.803], [0.381, 4.127, 21.424], [2.784, 9.122, 17.872], [6.706, 7.592, 17.645], [4.079, 4.303, 18.011], [0.434, 2.378, 23.381], [2.934, 2.417, 17.911], [1.172, 7.854, 17.67], [4.38, 4.126, 23.017], [5.676, 9.374, 23.386], [9.503, 4.612, 15.526], [9.121, 6.633, 19.004], [2.915, 0.626, 21.619], [7.099, 0.817, 17.679], [4.38, 7.625, 23.017], [1.276, 5.807, 19.694], [3.009, 9.026, 15.926], [0.369, 0.606, 19.226], [2.911, 4.131, 21.621], [0.432, 5.876, 23.382], [5.897, 0.58, 19.272], [0.386, 0.632, 21.423], [4.381, 0.625, 23.016], [3.537, 5.348, 15.156], [1.446, 3.741, 17.678], [8.163, 0.625, 21.628], [7.739, 5.862, 17.894], [3.234, 2.377, 23.432], [3.234, 5.879, 23.436], [2.113, 5.843, 12.176], [0.904, 1.966, 15.236], [6.734, 3.949, 17.674], [7.951, 0.553, 13.676], [9.818, 4.406, 13.62], [3.036, 7.379, 14.359], [2.728, 0.613, 15.081], [3.78, 7.37, 18.512], [8.062, 5.85, 15.923], [7.889, 9.378, 16.672], [2.38, 5.842, 17.265], [5.126, 4.008, 15.866], [1.758, 4.164, 13.833], [9.872, 1.552, 12.885], [9.185, 9.902, 11.781], [9.036, 3.373, 11.929], [9.318, 4.301, 17.858]]}, "run_times": ["melt and quench of 2 cells with the learned potential PET-MAD, 64 runs (161 atoms): 1,942 to 5,912 s each on 4 vCPUs (AMD EPYC, Intel Xeon).", "r²SCAN relaxation, 128 runs (161 atoms): 113 to 760 s each on 16 vCPUs (AMD EPYC, Intel Xeon).", "HSE06 single point, 4 runs (161 atoms): 579 to 783 s each on 16 vCPUs (AMD EPYC, Intel Xeon)."]}